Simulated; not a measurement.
{"formula": "Ce6Si4S17", "space_group": "P-1", "property": "a calculation that gave no result", "of": "relaxed structure and ground state", "method": {"name": "r²SCAN-L", "program": "VASP 6.6.1", "in_general": "The crystal is relaxed with density functional theory in VASP, a plane-wave PAW code, using r²SCAN-L, a meta-GGA functional that takes the density's Laplacian in place of the orbitals' kinetic energy, with spin. DFT starts from a learned potential's guess (PET-MAD or PET-OMat) where that lies near the starting structure, and from the starting structure too where the guess goes far. A few collinear magnetic orders are tried wherever a moment survives, and the relaxation keeps the starting symmetry unless such an order lowers it. All this is at 0 K, for perfectly ordered crystals, without zero-point energy, spin–orbit coupling, a Hubbard U or long-range dispersion forces. VASP gives the energies, forces and stresses, and our own optimiser moves the atoms and the cell, with the stress corrected for the finite cutoff. With moments it converges badly in VASP at these settings. In our tests on 16 small magnets a tenth of its runs failed, and only four crystals had a result after four or more hours on 16 CPUs. Four elements that it doesn't take here converged in it to energies that seem too low by over 0.1 eV per atom, and a compound could do the same."}, "notes": ["Its times may leave out other runs that it had begun."], "structure": {"relaxed_in": null, "starting_structure": "a measured one from the Crystallography Open Database", "before_relaxation": {"space_group": "P-1", "cell": {"a": 8.958, "b": 10.002, "c": 14.265, "alpha": 82.19, "beta": 86.89, "gamma": 89.51}, "sites": [["Ce", "2i", 0.0225, 0.2687, 0.4591], ["Ce", "2i", 0.0816, 0.5789, 0.1666], ["Ce", "2i", 0.1061, 0.8846, 0.8183], ["Ce", "2i", 0.3303, 0.9135, 0.3421], ["Ce", "2i", 0.372, 0.569, 0.6733], ["Ce", "2i", 0.4467, 0.2395, 0.0006], ["Si", "2i", 0.2311, 0.9382, 0.0987], ["Si", "2i", 0.25, 0, 0.5846], ["Si", "2i", 0.2513, 0.559, 0.9227], ["Si", "2i", 0.2735, 0.5567, 0.3949], ["S", "2i", 0.0097, 0.8719, 0.1133], ["S", "2i", 0.0137, 0.9964, 0.6229], ["S", "2i", 0.0422, 0.6473, 0.9524], ["S", "2i", 0.0718, 0.6453, 0.721], ["S", "2i", 0.1059, 0.7, 0.346], ["S", "2i", 0.1841, 0.4821, 0.5327], ["S", "2i", 0.2477, 0.1134, 0.1681], ["S", "2i", 0.2585, 0.3851, 0.8502], ["S", "2i", 0.2946, 0.8095, 0.5402], ["S", "2i", 0.2972, 0.4107, 0.3047], ["S", "2i", 0.3117, 0.1351, 0.4627], ["S", "2i", 0.3215, 0.9808, 0.9572], ["S", "2i", 0.3407, 0.5015, 0.0567], ["S", "2i", 0.3555, 0.0297, 0.7074], ["S", "2i", 0.3674, 0.7844, 0.1666], ["S", "2i", 0.3855, 0.7114, 0.8395], ["S", "2i", 0.4818, 0.652, 0.3981]]}}, "notes_on_the_results": {"notes": ["It was stopped before it finished."]}, "run_times": {"this_calculation": ["The learned potential PET-MAD, first guess at the structure, which DFT may not use (54 atoms): 14 s on 4 vCPUs (Intel Xeon).", "VASP, r²SCAN-L single point, unfinished (54 atoms, 4 k-points, spin-polarised, light settings): 6.0 h on 16 vCPUs (AMD EPYC).", "Together these used 96 vCPU-hours."]}}